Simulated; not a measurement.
{"formula": "Ca3AlAs3", "space_group": "Pnma", "property": "relaxed structure and formation energy", "method": {"name": "r²SCAN", "program": "dft", "known_error": "On compounds other than oxides and halides in our tests, it missed measured formation enthalpies by 0.06 eV per atom and volumes by 1.6% on average. Its competing phases and elements may have used one too. Put on one zero, their energies agreed within 0.13 meV per atom in nine of ten, but about one magnetic run in fifty ended in another state."}, "notes": ["A learned potential took the relaxation's first steps, and DFT finished it. No distortion of lower symmetry was looked for, except any that an order of spins or orbitals brings, so the crystal may be unstable against one.", "The hull is built from a list of measured and predicted phases of these elements, in the same method. Most of those were relaxed by a learned potential and then loosely by DFT, which in a few left the potential's cell as it was.", "A label such as Ca1 counts that element's sites, in the structure's order.", "The formation energy is relative to fcc Ca, fcc Al and black As (not its usual form)."], "structure": {"cell": {"a": 12.234, "b": 4.194, "c": 13.418}, "sites": [["Ca", "4c", 0.0678, 0.25, 0.1061], ["Ca", "4c", 0.2725, 0.25, 0.2876], ["Ca", "4c", 0.3526, 0.25, 1.0001], ["Al", "4c", 0.0597, 0.25, 0.7026], ["As", "4c", 0.0416, 0.25, 0.351], ["As", "4c", 0.1022, 0.25, 0.8847], ["As", "4c", 0.2452, 0.25, 0.6251]], "relaxed_in": "r²SCAN", "before_relaxation": {"source": "a calculated one from the Materials Project", "space_group": "Pnma", "cell": {"a": 12.244, "b": 4.2, "c": 13.433}, "sites": [["Ca", "4c", 0.0667, 0.25, 0.1067], ["Ca", "4c", 0.2716, 0.25, 0.2874], ["Ca", "4c", 0.3519, 0.25, 0.9998], ["Al", "4c", 0.0608, 0.25, 0.7024], ["As", "4c", 0.0404, 0.25, 0.3508], ["As", "4c", 0.1031, 0.25, 0.8846], ["As", "4c", 0.2461, 0.25, 0.6251]]}}, "values": {"formation_energy_eV_per_atom": -1.268, "energy_above_hull_meV_per_atom": 0, "cohesive_energy_eV_per_atom": 3.9, "band_gap_eV": 1.08, "gap_is_direct": true, "least_direct_gap_eV": 1.08, "density_g_per_cm3": 3.59, "volume_Å3_per_atom": 24.59, "magnetic_order": "none", "dimensions_of_bonding": 3, "is_polar": false, "nearest_neighbours_Å": {"Al–As": 2.5, "Ca–As": 2.91}, "neighbours": {"Ca1": "6 As at 2.96 to 3.30 Å [CaAs₆ octahedron, uneven bonds, angles 84 to 98°]", "Ca2": "5 As (2 at 2.91, 1 at 2.95 and 2 at 3.03 Å) and 2 Al at 3.15 Å [1 more As at 3.78 Å]", "Ca3": "6 As at 2.94 to 3.43 Å [CaAs₆ octahedron, uneven bonds, angles 83 to 96°]", "Al": "4 As (2 at 2.50 and 2 at 2.54 Å) and 2 Ca at 3.15 Å [AlAs₄ tetrahedron, angles 103 to 112°]", "As1": "2 Al at 2.54 Å (111° apart) and 5 Ca at 2.95 to 3.30 Å", "As2": "1 Al at 2.50 Å and 6 Ca (5 at 2.91 to 3.00 and 1 at 3.43 Å)", "As3": "1 Al at 2.50 Å and 6 Ca (2 at 2.94, 2 at 3.03 and 2 at 3.11 Å)"}, "shortest_distances_of_other_pairs_Å": {"Ca–Ca": 3.49}, "lowest_mixture_of_other_formulas": [{"formula": "Ca11AlAs9", "space_group": "Iba2", "share_of_atoms": 0.529, "formation_energy_eV_per_atom": -1.349, "structure_is_by_analogy": true}, {"formula": "Ca3Al2As4", "space_group": "Pnnm", "share_of_atoms": 0.454, "formation_energy_eV_per_atom": -1.152, "structure_is_by_analogy": true}, {"formula": "Al", "share_of_atoms": 0.017}], "energy_above_that_mixture_meV_per_atom": -30}, "notes_on_the_results": {"notes": ["Through its 6 As, Ca1 shares faces with 2 Ca, edges with 5 Ca and 2 Al, and corners with 13 Ca (Ca–As–Ca 121 to 154°) and 3 Al. Through its 5 As, Ca2 shares a face with 1 Ca, edges with 6 Ca and 2 Al, and corners with 9 Ca (Ca–As–Ca 121 to 156°) and 2 Al. Through its 6 As, Ca3 shares a face with 1 Ca, edges with 7 Ca and 3 Al, and corners with 10 Ca (Ca–As–Ca 126 to 156°) and 3 Al. Through its 4 As, Al shares edges with 7 Ca, and corners with 8 Ca and 2 Al (Al–As–Al 111°).", "Learned potentials relaxed some other structures of this formula and put them higher, and DFT didn't calculate them, so one may still be lower. The nearest is in space group Cmce, and is estimated to lie about 25 meV per atom higher.", "The relaxed crystal is itself among the listed phases, one from the Materials Project, and the Materials Project or the COD lists a sample in its space group.", "No moments survive from a start with parallel spins.", "The band gap is direct, at Γ.", "At its size, the gap in r²SCAN is typically 20 to 40% too narrow, by our tests, and can be under half the real one."]}, "run_times": {"relaxation_and_ground_state": ["r²SCAN single point (28 atoms, 12 k-points, spin-polarised): 40 s on 4 vCPUs (AMD EPYC).", "r²SCAN single point (28 atoms, 81 k-points): 15 s on 16 vCPUs (AMD EPYC).", "r²SCAN relaxation (28 atoms, 12 k-points, 6 steps): 19 s on 16 vCPUs (AMD EPYC).", "r²SCAN single point with band energies (28 atoms, 12 k-points, bands at 60 k-points): 25 s on 16 vCPUs (AMD EPYC).", "r²SCAN single point with band energies (28 atoms, 12 k-points, bands at 5 k-points): 26 s on 4 vCPUs (AMD EPYC).", "Together these used 20 vCPU-minutes."]}}